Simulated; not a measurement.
{"film": "amorphous Ga–Zn oxide (Ga:Zn = 1:5)", "defect": "one added H", "method": "Plane-wave PAW DFT in VASP 6.6.1, with the potentials In_d, Ga_d_GW, Zn, O and H, at 450 eV, in a periodic amorphous cell of about 72 metal atoms, made self-consistent at the one k-point (¼, ¼, ¼). Each run begins with a rough one in PBEsol, which in a charged cell gives a BRMIX warning, as it starts from neutral atoms. Every run is a single point at a structure that r²SCAN relaxed in our DFT code, in a cell that a learned potential had quenched. A defect's structure is a minimum from a search about one site. It needn't be the lowest there, nor its charge the stable one. The cell has one defect for about 100 O, and a uniform background cancels any charge. Its O are matched to the perfect film's by the least movement, which also names any vacant site, and a distance from the defect is from the nearest of that site and its H. r²SCAN and LAK are meta-GGAs, and HSE06 is a screened hybrid. A shift is a core electron's binding energy, as XPS sees it, less its element's mean in the perfect cell. An initial-state shift has no hole, and is that of the depth of r²SCAN's 1s level, for the metals too. A shift with the hole comes from the cost in total energy of taking an electron from one atom's O 1s, In 3d, Ga 2p or Zn 2p shell and out of the cell, while the valence electrons relax, without spin, and the atoms and the other core electrons are held. That cost less the 1s level's depth is set against its mean over eight O, or two atoms of that metal, drawn at random from the perfect cell, and the difference is added to the initial-state shift. A defect's cell is aligned with the perfect one on the levels of the half of the atoms that lie furthest from the defect. The atoms described are any hydroxyl's O, the nearest metal to any H on metal and, where electrons are trapped, the nearby metal or pair of metals whose spheres gain most s electrons in r²SCAN. Beside an H, those must also match the metals that hold the electrons in our DFT code. If that leaves no O or no metal, the most changed one is added, which is that within 4 Å whose 1s level the defect moves most, up or down. In, Ga and Zn count as bonded to O within 2.65, 2.35 and 2.5 Å, and to H within 2.45, 2.2 and 2.25, and H to O within 1.3.", "film's_making": "The film is modelled by 7 cubic, periodic and stoichiometric cells of 150 atoms, with no surface and no hydrogen of their own. A learned potential cooled each from a melt, at 30 K/ps from 1,900 to 700 K, at no pressure. Most compositions were cooled more slowly, but those like this one then tend to crystallise. 1 more of this film's cells was dropped for beginning to crystallise. r²SCAN relaxed the cells to zero pressure, though a cube keeps a shear stress of about 1 GPa, and aged them: it put a vacancy (neutral, and +2) or a proton at each O, or a hydride beside each metal atom, relaxed, undid that and relaxed again, and kept any form that was over 0.04 eV lower with no O–O or metal–metal bond. A wider search can still find lower ones. A sputtered or ALD film isn't made so, and its structure may differ.", "known_errors": "An initial-state shift can have the wrong sign beside a defect: in our first 450 or so defects, r²SCAN's hole added 0.4 to 1.0 eV at a hydroxyl, and took 0.3 to 1.0 eV from a metal with trapped electrons, 0.2 ± 0.1 from a hydride's metal and 0.1 ± 0.2 from an O beside a vacancy. Beside a charged defect that was alone, with no free carriers, the shifts would be roughly 0.2 eV higher for each positive charge and lower for each negative one, which can be 100% of them, and that isn't added. The few drawn atoms leave the zero of the shifts with a hole unsure by about 0.04 eV, or 8% of a shift of 0.5 eV. In five defects' cells, a cutoff of 600 eV or four k-points moved r²SCAN's shifts by at most 0.01 eV, or 2% of their mean size. Between gases, such shifts were within about 5% of those of PySCF with all electrons, though each metal had only two or three gases. No larger cell was tried, and no second code has repeated a film.", "lab_check": "Against hydroxyls' measured O 1s shifts in eight crystalline hydroxides and oxyhydroxides, r²SCAN's were 14% (0.16 eV) off on average, mostly too small, which passes our bar of 25%. LAK's and HSE06's were 12% off. In amorphous InGaZnO₄, ZnGa₂O₄ and ZnAl₂O₄, seven separations of O 1s from a metal's line, less the same in that metal's own oxide, were 92% (0.23 eV) off in r²SCAN, which misses that bar, though the sources themselves scatter by 0.1 to 0.3 eV. The shifts of metal–metal bonds in GaSe and InSe had the right sign and were 33% too small, but are too few for a test. No shift at a vacancy or a hydride was checked.", "series": "XPS shifts: added H atoms in amorphous Ga–Zn oxide (Ga:Zn = 1:5)", "cell": {"name": "cell 6, site 113", "atoms_with_no_defect": "Ga12 Zn60 O78", "side_Å": 12.24, "film's_density_g/cm³": 5.27}, "charge": "−1", "hydrogen_is": "H on metal", "atoms_within_4_Å_of_the_defect_or_described_below,_by_their_numbers_in_this_cell,_xyz_in_Å": "H 150: 0.00 0.00 0.00; Zn 45: -1.14 -1.00 0.38; Ga 1: 1.80 0.53 1.83; O 114: 0.75 2.07 1.52; Zn 52: 2.21 -1.43 -0.63; O 94: 2.08 -1.28 1.29; O 113: 1.34 -0.94 -2.34; O 74: -1.18 -2.45 -0.99; Zn 13: 0.13 2.95 -0.11; Ga 0: 0.73 0.77 -2.77; O 147: -1.86 2.39 -0.38; O 104: -2.87 -0.36 1.07; Zn 53: -0.60 -1.60 -2.61; O 79: -1.06 0.28 -2.93; Zn 39: -2.48 1.52 1.28; O 116: 1.21 2.32 -1.86; Zn 17: 0.58 -1.93 2.53; O 107: -1.24 -2.30 1.94; O 103: 0.48 -0.06 3.27; Zn 42: -2.46 1.22 -1.84; O 124: 3.12 1.15 0.50; Zn 64: 0.41 -3.69 -0.76; Zn 59: 0.01 2.05 3.29; Zn 33: 3.10 2.01 -1.24", "about_this_form": ["This form came from a search for H on metal, which usually isn't the lowest at this charge: in r²SCAN a hydroxyl beside a metal–metal bond is often lower.", "The film doesn't go back once this defect is undone, so its changes include a lasting rearrangement."], "atoms": [{"line": "O 1s of atom 94", "is": "the most changed O within 4 Å", "neighbours_(and_how_many_O_each_metal_has)": "Ga at 1.91 Å (5 O), Zn at 1.93 Å (4 O), Zn at 2.05 Å (4 O), Zn at 2.08 Å (4 O)", "from_the_defect_Å": 2.76, "in_the_perfect_film": "Ga at 1.93 Å (5 O), Zn at 1.94 Å (4 O), Zn at 2.01 Å (4 O), Zn at 2.07 Å (4 O)", "moved_from_there_Å": 1.29, "initial-state_shift_in_r²SCAN_eV": 0.17, "of_which_the_change_from_the_perfect_film_eV": -0.29, "shift_with_the_hole_eV": {"r²SCAN": 0.19, "LAK": 0.18, "HSE06": 0.18}}, {"line": "Zn 2p of atom 45", "is": "the nearest metal to an H on metal", "neighbours": "O at 1.97, 1.99 and 2.03 Å; H at 1.56 Å; nearest metal Zn at 2.90 Å", "from_the_defect_Å": 1.56, "in_the_perfect_film": "O at 1.93, 1.94, 2.01 and 2.04 Å; nearest metal Zn at 2.72 Å", "moved_from_there_Å": 0.2, "initial-state_shift_in_r²SCAN_eV": 0.44, "of_which_the_change_from_the_perfect_film_eV": 0.17, "shift_with_the_hole_eV": {"r²SCAN": 0.01, "LAK": 0.0, "HSE06": -0.05}}], "other_atoms_within_4_Å": {"columns": "the atom (and its neighbours), its distance from the defect in Å, its initial-state shift in r²SCAN, and the change in that from the perfect film, in eV", "rows": ["Ga 1 (5 O) 2.62 -0.12 -0.07", "O 114 (GaZn2) 2.68 -0.58 -0.15", "Zn 52 (4 O) 2.71 0.01 0.04", "O 113 (GaZn3) 2.85 0.25 0.11", "O 74 (Zn4) 2.89 0.23 -0.13", "Zn 13 (4 O) 2.95 -0.16 0.07", "Ga 0 (4 O) 2.96 0.16 0.07", "O 147 (Zn4) 3.06 0.34 0.05", "O 104 (Zn4) 3.09 -0.04 -0.22", "Zn 53 (4 O) 3.12 0.21 0.06", "O 79 (Ga2Zn2) 3.13 0.30 0.02", "Zn 39 (4 O) 3.18 -0.17 0.07", "O 116 (GaZn3) 3.21 0.63 0.03", "Zn 17 (4 O) 3.23 0.04 -0.07", "O 107 (GaZn3) 3.26 0.30 0.16", "O 103 (GaZn3) 3.30 -0.37 0.03", "Zn 42 (4 O) 3.31 0.17 0.11", "O 124 (GaZn3) 3.36 -0.30 -0.17", "Zn 64 (4 O) 3.79 -0.27 0.09", "Zn 59 (4 O) 3.88 -0.08 -0.18", "Zn 33 (4 O) 3.90 -0.17 -0.06"]}, "initial-state_shifts_in_r²SCAN_of_the_cell's_78_O": {"mean_change_from_the_perfect_film_of_the_11_within_4_Å_eV": -0.05, "greatest_eV": {"here": 0.93, "at_the_same_sites_in_the_perfect_film": 0.97}, "number_over_+0.8_eV": {"here": 1, "at_the_same_sites_in_the_perfect_film": 1}}, "rough_addition_to_the_shifts_beside_the_defect_if_it_were_alone,_with_no_background_or_free_carriers,_as_a_point_charge_in_the_film's_calculated_static_permittivity_eV": -0.25, "mean_seconds_for_one_hole_on_16_vCPUs,_with_the_last_two_starting_from_r²SCAN's_orbitals": {"the start in PBEsol": 173, "r²SCAN": 206, "LAK": 381, "HSE06": 2388}, "run_times": ["r²SCAN ground state, with core levels and field gradients, in VASP, 2 runs (150 to 151 atoms): 387 to 452 s each on 16 vCPUs (AMD EPYC).", "single points with a core hole in r²SCAN, then LAK, then HSE06, in VASP, 2 runs (151 atoms): 2,732 to 3,569 s each on 16 vCPUs (AMD EPYC, Intel Xeon).", "LAK ground state, with core levels and field gradients, in VASP (151 atoms): 490 s on 16 vCPUs (AMD EPYC).", "HSE06 ground state, with core levels and field gradients, in VASP (151 atoms): 3,293 s on 16 vCPUs (AMD EPYC)."]}